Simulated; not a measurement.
{"formula": "SrAuScTe3", "space_group": "P2_1/m", "property": "electric field gradients and quadrupole couplings", "method": {"name": "r²SCAN+rVV10", "program": "dft", "known_error": "These runs use's own PAW data, which differ from the ground state's."}, "notes": ["The gradients are for atoms at rest. Vzz is the tensor's principal value of largest size. A coupling is the size of eQVzz/h, for the isotope's tabulated quadrupole moment Q (Stone, IAEA, INDC(NDS)-0833, 2021). A site's number counts its element's sites in the structure's order.", "Spin–orbit coupling is left out, which can move the gradients at and beside Au and Te. In our tests it moved some heavy elements' by next to nothing, and Bi's in Bi₂Se₃ by over half.", "The remaining notes are on the crystal's structure and ground state.", "Without spin–orbit coupling, a narrow gap in r²SCAN+rVV10 of a compound of Sb, Te, Hg or Tl can be too wide as well as too narrow.", "With spin–orbit coupling a gap in r²SCAN+rVV10 is usually too narrow, so it needn't be nearer the real one than the gap without."], "caution": "Some of these results are doubtful; see the notes after them.", "structure": {"cell": {"a": 8.304, "b": 4.259, "c": 10.095, "beta": 104.6}, "sites": [["Sr", "2e", 0.2146, 0.25, 0.2783], ["Au", "2e", 0.0831, 0.25, 0.591], ["Sc", "2e", 0.6816, 0.25, 0.1667], ["Te", "2e", 0.0863, 0.25, 0.8639], ["Te", "2e", 0.5697, 0.25, 0.8614], ["Te", "2e", 0.7131, 0.25, 0.4595]], "relaxed_in": "r²SCAN+rVV10", "starting_structure": "a calculated one from the Alexandria database"}, "values": {"sites": {"Sr": {"Vzz_1e21_V_per_m2": 2.42, "asymmetry": 0.9, "isotope": "87Sr", "quadrupole_coupling_size_MHz": 17.8, "highest_NQR_line_MHz": 2.77}, "Au": {"Vzz_1e21_V_per_m2": 7.71, "asymmetry": 0.73, "Vzz_axis": "towards a neighbouring Te", "isotope": "197Au", "quadrupole_coupling_size_MHz": 102, "highest_NQR_line_MHz": 55.4}, "Sc": {"Vzz_1e21_V_per_m2": -1.06, "asymmetry": 0.74, "isotope": "45Sc", "quadrupole_coupling_size_MHz": 5.62, "highest_NQR_line_MHz": 1.13}, "Te1": {"Vzz_1e21_V_per_m2": 25.8, "asymmetry": 0.27}, "Te2": {"Vzz_1e21_V_per_m2": 2.73, "asymmetry": 0.22}, "Te3": {"Vzz_1e21_V_per_m2": 31.7, "asymmetry": 0.66}}}, "ground_state": {"method": "r²SCAN+rVV10", "program": "dft", "energy_above_hull_meV_per_atom": 26, "magnetic_order": "none"}, "notes_on_the_results": {"notes": ["By Löwdin's projections in the DFT code, Au's d orbitals hold 9.76 electrons, and dxy + dx²−y² − (dxz + dyz)/2 − dz² is −0.01, with z along the axis of Vzz. These counts move charge from anions to cations, so they compare only between sites with like neighbours, and to about 0.03 electron. A positive imbalance makes Vzz more positive, but uneven p orbitals, which aren't counted, often outweigh it.", "The gradient at Au is less sure than the known error says. Those of linear gold(I) were 11 to 38% too small, and those of square-planar gold(III) up to 1.9 mm/s off, most of all where the measured one is near zero.", "Where the asymmetry is near 1, Vzz's sign and axis say little."]}, "run_times": {"this_property": ["r²SCAN+rVV10 single point with electric field gradients (12 atoms, 120 k-points): 43 s on 4 vCPUs (Intel Xeon).", "r²SCAN+rVV10 single point (12 atoms, 120 k-points): 15 s on 16 vCPUs (AMD EPYC).", "Together these used 6.9 vCPU-minutes."]}}